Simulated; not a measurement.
{"material": "amorphous Si₀.₆Zr₀.₄O₁.₂₂N₀.₅₂ on 4H-SiC", "family": "amorphous insulators on GaN and silicon carbide", "design": {"channel": "4H-SiC", "host": "Si", "guest": "Zr", "share": 0.4, "nitrogen": 0.3}, "what": "one periodic stack of amorphous Si₀.₆Zr₀.₄O₁.₂₂N₀.₅₂ and 4H-SiC(0001), with two interfaces", "formula": "Zr16C120H24N24O56Si144", "method": "Quenched from the melt with the learned potential PET-MAD, and partly relaxed in r²SCAN with the channel's inner planes held. The barriers use this stack's line-up, HSE06 edges for the channel, and dielectric-dependent PBE0 edges for the vibrating glass. The channel is two mirrored halves, whose backs are capped with hydrogen and face each other across a gap.", "check_against_measurements": {"summary": "Barriers for holes were compared with 18 photoemission values from three groups, mostly of simple oxides on GaN. A change of insulator within one group's values was 0.63 eV off, against 1.03 eV for predicting no change, but among the metal oxides alone it was hardly better than predicting no change. Barriers for electrons failed the same check (1.6 eV off, no better than no change), and oxynitrides, the interface's own dipole and the other properties are unchecked.", "properties": {"barrier for holes": {"bar": "missed, with an error in a change of 0.63 eV, where 0.5 was allowed and predicting no change gives 1.03", "least_change_taken_as_resolved": "0.65 eV"}}, "failed": {"barrier for electrons": "an error in a change of 1.63 eV, against a bar of 0.50 and 1.60 for predicting no change"}}, "caveats": ["The hybrid's gaps of these glasses can miss those of real films by about 2 eV either way. Silica's is 9.9 eV against a measured 8.9 (Afanas'ev and Stesmans, 2000), and MgO's barriers on GaN are 2.3 eV for holes and 0.1 for electrons, against a measured 1.2 and 2.8 (Supardan and colleagues, 2019)."], "caution": "Some of these results are doubtful; see the notes after them.", "against_photoemission": "This very pair wasn't compared. In the check's SiO₂ on 4H-SiC, the insulator's conduction edge over the channel's valence edge is 0.13 eV above one group's measured value, and the barrier for holes is 0.88 eV above one group's measured value. Nitrogen moves the valence edge, and this design may miss by another amount.", "quench_ps": 13.8, "barriers_ev": {"electrons": 1.017, "holes": 1.152}, "r2scan_gap_at_one_k_point_ev": 2.204, "largest_force_left_ev_angstrom": 0.034, "structure_from_learned_potential": {"lattice_angstrom": [[9.228, 5.328, 0.0], [-9.228, 5.328, 0.0], [0.0, 0.0, 45.929]], "sites_fractional": [["Si", 0.0001, 0.5045, 0.596], ["Si", 0.1667, 0.8348, 0.5968], ["Si", 0.9996, 0.0015, 0.5969], ["Si", 0.1728, 0.3398, 0.5968], ["Si", 0.3316, 0.6711, 0.5962], ["Si", 0.3325, 0.1679, 0.5984], ["Si", 0.5032, 0.51, 0.5987], ["Si", 0.6688, 0.8395, 0.5964], ["Si", 0.5019, 0.0042, 0.5984], ["Si", 0.6701, 0.337, 0.5969], ["Si", 0.8307, 0.6675, 0.5964], ["Si", 0.8365, 0.171, 0.5976], ["C", 0.1667, 0.6706, 0.5823], ["C", 0.3338, 0.0022, 0.5843], ["C", 0.1676, 0.1696, 0.5837], ["C", 0.3363, 0.5061, 0.5826], ["C", 0.5, 0.8373, 0.5837], ["C", 0.5007, 0.3374, 0.5852], ["C", 0.6676, 0.6719, 0.5828], ["C", 0.8356, 0.0047, 0.5829], ["C", 0.6679, 0.1694, 0.5836], ["C", 0.8333, 0.502, 0.582], ["C", 0.0007, 0.8348, 0.5834], ["C", 0.0032, 0.3373, 0.5839], ["Si", 0.1666, 0.6673, 0.5415], ["Si", 0.3335, 0.0004, 0.5424], ["Si", 0.1669, 0.1673, 0.5423], ["Si", 0.3342, 0.5012, 0.5419], ["Si", 0.4999, 0.834, 0.5422], ["Si", 0.5, 0.3342, 0.5429], ["Si", 0.6664, 0.6672, 0.542], ["Si", 0.8338, 0.0009, 0.542], ["Si", 0.6667, 0.167, 0.5423], ["Si", 0.8331, 0.5001, 0.5416], ["Si", 0.0001, 0.8333, 0.542], ["Si", 0.0005, 0.3338, 0.5423], ["C", 0.1667, 0.5, 0.5283], ["C", 0.3333, 0.8333, 0.5283], ["C", 0.1667, 1.0, 0.5283], ["C", 0.3333, 0.3333, 0.5283], ["C", 0.5, 0.6667, 0.5283], ["C", 0.5, 0.1667, 0.5283], ["C", 0.6667, 0.5, 0.5283], ["C", 0.8333, 0.8333, 0.5283], ["C", 0.6667, 1.0, 0.5283], ["C", 0.8333, 0.3333, 0.5283], ["C", 0.0, 0.6667, 0.5283], ["C", 0.0, 0.1667, 0.5283], ["Si", 0.1667, 0.5, 0.487], ["Si", 0.3333, 0.8333, 0.487], ["Si", 0.1667, 1.0, 0.487], ["Si", 0.3333, 0.3333, 0.487], ["Si", 0.5, 0.6667, 0.487], ["Si", 0.5, 0.1667, 0.487], ["Si", 0.6667, 0.5, 0.487], ["Si", 0.8333, 0.8333, 0.487], ["Si", 0.6667, 1.0, 0.487], ["Si", 0.8333, 0.3333, 0.487], ["Si", 0.0, 0.6667, 0.487], ["Si", 0.0, 0.1667, 0.487], ["C", 0.1667, 0.6667, 0.4733], ["C", 0.3333, 0.0, 0.4733], ["C", 0.1667, 0.1667, 0.4733], ["C", 0.3333, 0.5, 0.4733], ["C", 0.5, 0.8333, 0.4733], ["C", 0.5, 0.3333, 0.4733], ["C", 0.6667, 0.6667, 0.4733], ["C", 0.8333, 0.0, 0.4733], ["C", 0.6667, 0.1667, 0.4733], ["C", 0.8333, 0.5, 0.4733], ["C", 0.0, 0.8333, 0.4733], ["C", 0.0, 0.3333, 0.4733], ["Si", 0.1667, 0.6667, 0.4322], ["Si", 0.3333, 0.0, 0.4322], ["Si", 0.1667, 0.1667, 0.4322], ["Si", 0.3333, 0.5, 0.4322], ["Si", 0.5, 0.8333, 0.4322], ["Si", 0.5, 0.3333, 0.4322], ["Si", 0.6667, 0.6667, 0.4322], ["Si", 0.8333, 0.0, 0.4322], ["Si", 0.6667, 0.1667, 0.4322], ["Si", 0.8333, 0.5, 0.4322], ["Si", 0.0, 0.8333, 0.4322], ["Si", 0.0, 0.3333, 0.4322], ["C", 1.0, 0.5, 0.4186], ["C", 0.1667, 0.8333, 0.4186], ["C", 0.0, 0.0, 0.4186], ["C", 0.1667, 0.3333, 0.4186], ["C", 0.3333, 0.6667, 0.4186], ["C", 0.3333, 0.1667, 0.4186], ["C", 0.5, 0.5, 0.4186], ["C", 0.6667, 0.8333, 0.4186], ["C", 0.5, 1.0, 0.4186], ["C", 0.6667, 0.3333, 0.4186], ["C", 0.8333, 0.6667, 0.4186], ["C", 0.8333, 0.1667, 0.4186], ["Si", 1.0, 0.5, 0.3774], ["Si", 0.1667, 0.8333, 0.3774], ["Si", 0.0, 0.0, 0.3774], ["Si", 0.1667, 0.3333, 0.3774], ["Si", 0.3333, 0.6667, 0.3774], ["Si", 0.3333, 0.1667, 0.3774], ["Si", 0.5, 0.5, 0.3774], ["Si", 0.6667, 0.8333, 0.3774], ["Si", 0.5, 1.0, 0.3774], ["Si", 0.6667, 0.3333, 0.3774], ["Si", 0.8333, 0.6667, 0.3774], ["Si", 0.8333, 0.1667, 0.3774], ["C", 0.1667, 0.6667, 0.3637], ["C", 0.3333, 0.0, 0.3637], ["C", 0.1667, 0.1667, 0.3637], ["C", 0.3333, 0.5, 0.3637], ["C", 0.5, 0.8333, 0.3637], ["C", 0.5, 0.3333, 0.3637], ["C", 0.6667, 0.6667, 0.3637], ["C", 0.8333, 0.0, 0.3637], ["C", 0.6667, 0.1667, 0.3637], ["C", 0.8333, 0.5, 0.3637], ["C", 0.0, 0.8333, 0.3637], ["C", 0.0, 0.3333, 0.3637], ["H", 0.1667, 0.6667, 0.3404], ["H", 0.3333, 0.0, 0.3404], ["H", 0.1667, 0.1667, 0.3404], ["H", 0.3333, 0.5, 0.3404], ["H", 0.5, 0.8333, 0.3404], ["H", 0.5, 0.3333, 0.3404], ["H", 0.6667, 0.6667, 0.3404], ["H", 0.8333, 0.0, 0.3404], ["H", 0.6667, 0.1667, 0.3404], ["H", 0.8333, 0.5, 0.3404], ["H", 0.0, 0.8333, 0.3404], ["H", 0.0, 0.3333, 0.3404], ["Si", 0.9951, 0.4994, 0.9986], ["Si", 0.1658, 0.834, 0.0017], ["Si", 0.9976, 0.9981, 0.0019], ["Si", 0.1676, 0.336, 0.0005], ["Si", 0.3386, 0.6686, 0.999], ["Si", 0.3348, 0.166, 0.0016], ["Si", 0.4983, 0.4983, 0.0015], ["Si", 0.6663, 0.8352, 0.9989], ["Si", 0.496, 0.9981, 0.9999], ["Si", 0.6668, 0.3367, 0.0009], ["Si", 0.8351, 0.6683, 0.0028], ["Si", 0.8345, 0.1672, 0.9955], ["C", 0.1661, 0.6651, 0.012], ["C", 0.3327, 0.999, 0.0152], ["C", 0.166, 0.1671, 0.0131], ["C", 0.3329, 0.5007, 0.015], ["C", 0.5013, 0.8356, 0.0134], ["C", 0.4998, 0.3328, 0.0145], ["C", 0.6658, 0.6679, 0.0134], ["C", 0.8324, 0.0022, 0.0128], ["C", 0.6667, 0.1665, 0.0114], ["C", 0.8333, 0.5002, 0.0152], ["C", 0.0006, 0.8347, 0.0157], ["C", 0.998, 0.3336, 0.0118], ["Si", 0.1664, 0.6657, 0.0542], ["Si", 0.3334, 0.9996, 0.0556], ["Si", 0.1666, 0.1669, 0.0549], ["Si", 0.333, 0.5004, 0.0552], ["Si", 0.5002, 0.8337, 0.0546], ["Si", 0.5001, 0.3333, 0.0553], ["Si", 0.6662, 0.6672, 0.0548], ["Si", 0.8327, 0.0008, 0.0544], ["Si", 0.6672, 0.1664, 0.0539], ["Si", 0.8337, 0.4999, 0.0555], ["Si", 0.0002, 0.8336, 0.0559], ["Si", 0.9992, 0.3333, 0.054], ["C", 0.1667, 0.5, 0.0684], ["C", 0.3333, 0.8333, 0.0684], ["C", 0.1667, 1.0, 0.0684], ["C", 0.3333, 0.3333, 0.0684], ["C", 0.5, 0.6667, 0.0684], ["C", 0.5, 0.1667, 0.0684], ["C", 0.6667, 0.5, 0.0684], ["C", 0.8333, 0.8333, 0.0684], ["C", 0.6667, 1.0, 0.0684], ["C", 0.8333, 0.3333, 0.0684], ["C", 0.0, 0.6667, 0.0684], ["C", 0.0, 0.1667, 0.0684], ["Si", 0.1667, 0.5, 0.1096], ["Si", 0.3333, 0.8333, 0.1096], ["Si", 0.1667, 1.0, 0.1096], ["Si", 0.3333, 0.3333, 0.1096], ["Si", 0.5, 0.6667, 0.1096], ["Si", 0.5, 0.1667, 0.1096], ["Si", 0.6667, 0.5, 0.1096], ["Si", 0.8333, 0.8333, 0.1096], ["Si", 0.6667, 1.0, 0.1096], ["Si", 0.8333, 0.3333, 0.1096], ["Si", 0.0, 0.6667, 0.1096], ["Si", 0.0, 0.1667, 0.1096], ["C", 0.1667, 0.6667, 0.1234], ["C", 0.3333, 0.0, 0.1234], ["C", 0.1667, 0.1667, 0.1234], ["C", 0.3333, 0.5, 0.1234], ["C", 0.5, 0.8333, 0.1234], ["C", 0.5, 0.3333, 0.1234], ["C", 0.6667, 0.6667, 0.1234], ["C", 0.8333, 0.0, 0.1234], ["C", 0.6667, 0.1667, 0.1234], ["C", 0.8333, 0.5, 0.1234], ["C", 0.0, 0.8333, 0.1234], ["C", 0.0, 0.3333, 0.1234], ["Si", 0.1667, 0.6667, 0.1645], ["Si", 0.3333, 0.0, 0.1645], ["Si", 0.1667, 0.1667, 0.1645], ["Si", 0.3333, 0.5, 0.1645], ["Si", 0.5, 0.8333, 0.1645], ["Si", 0.5, 0.3333, 0.1645], ["Si", 0.6667, 0.6667, 0.1645], ["Si", 0.8333, 0.0, 0.1645], ["Si", 0.6667, 0.1667, 0.1645], ["Si", 0.8333, 0.5, 0.1645], ["Si", 0.0, 0.8333, 0.1645], ["Si", 0.0, 0.3333, 0.1645], ["C", 1.0, 0.5, 0.1781], ["C", 0.1667, 0.8333, 0.1781], ["C", 0.0, 0.0, 0.1781], ["C", 0.1667, 0.3333, 0.1781], ["C", 0.3333, 0.6667, 0.1781], ["C", 0.3333, 0.1667, 0.1781], ["C", 0.5, 0.5, 0.1781], ["C", 0.6667, 0.8333, 0.1781], ["C", 0.5, 1.0, 0.1781], ["C", 0.6667, 0.3333, 0.1781], ["C", 0.8333, 0.6667, 0.1781], ["C", 0.8333, 0.1667, 0.1781], ["Si", 1.0, 0.5, 0.2193], ["Si", 0.1667, 0.8333, 0.2193], ["Si", 0.0, 0.0, 0.2193], ["Si", 0.1667, 0.3333, 0.2193], ["Si", 0.3333, 0.6667, 0.2193], ["Si", 0.3333, 0.1667, 0.2193], ["Si", 0.5, 0.5, 0.2193], ["Si", 0.6667, 0.8333, 0.2193], ["Si", 0.5, 1.0, 0.2193], ["Si", 0.6667, 0.3333, 0.2193], ["Si", 0.8333, 0.6667, 0.2193], ["Si", 0.8333, 0.1667, 0.2193], ["C", 0.1667, 0.6667, 0.233], ["C", 0.3333, 0.0, 0.233], ["C", 0.1667, 0.1667, 0.233], ["C", 0.3333, 0.5, 0.233], ["C", 0.5, 0.8333, 0.233], ["C", 0.5, 0.3333, 0.233], ["C", 0.6667, 0.6667, 0.233], ["C", 0.8333, 0.0, 0.233], ["C", 0.6667, 0.1667, 0.233], ["C", 0.8333, 0.5, 0.233], ["C", 0.0, 0.8333, 0.233], ["C", 0.0, 0.3333, 0.233], ["H", 0.1667, 0.6667, 0.2563], ["H", 0.3333, 0.0, 0.2563], ["H", 0.1667, 0.1667, 0.2563], ["H", 0.3333, 0.5, 0.2563], ["H", 0.5, 0.8333, 0.2563], ["H", 0.5, 0.3333, 0.2563], ["H", 0.6667, 0.6667, 0.2563], ["H", 0.8333, 0.0, 0.2563], ["H", 0.6667, 0.1667, 0.2563], ["H", 0.8333, 0.5, 0.2563], ["H", 0.0, 0.8333, 0.2563], ["H", 0.0, 0.3333, 0.2563], ["Zr", 0.7202, 0.7373, 0.6615], ["Si", 0.9804, 0.8179, 0.7185], ["Si", 0.8912, 0.2384, 0.9251], ["O", 0.3421, 0.1502, 0.9662], ["O", 0.9854, 0.9679, 0.9657], ["Si", 0.1551, 0.6634, 0.6485], ["Zr", 0.1949, 0.3382, 0.8931], ["O", 0.3096, 0.0096, 0.9175], ["Si", 0.9022, 0.1593, 0.7698], ["N", 0.9617, 0.841, 0.9161], ["O", 0.3237, 0.4767, 0.6798], ["O", 0.1583, 0.9139, 0.7121], ["O", 0.7987, 0.4781, 0.8075], ["O", 0.2818, 0.093, 0.8669], ["Zr", 0.6027, 0.793, 0.8016], ["O", 0.9604, 0.491, 0.9624], ["O", 0.7931, 0.0728, 0.7422], ["N", 0.4934, 0.5294, 0.6362], ["O", 0.6832, 0.1761, 0.6951], ["O", 0.344, 0.4171, 0.7389], ["O", 0.4609, 0.9842, 0.964], ["Zr", 0.7468, 0.2735, 0.7348], ["O", 0.4994, 0.3325, 0.6949], ["O", 0.0703, 0.2263, 0.7587], ["O", 0.6765, 0.8524, 0.6319], ["O", 0.837, 0.509, 0.6808], ["O", 0.3214, 0.1568, 0.6341], ["O", 0.4782, 0.4845, 0.966], ["O", 0.7198, 0.4464, 0.8623], ["O", 0.5319, 0.9216, 0.7895], ["O", 0.0796, 0.9268, 0.789], ["Si", 0.8332, 0.5069, 0.6454], ["Zr", 0.6861, 0.8581, 0.7269], ["N", 0.9967, 0.5258, 0.6335], ["Zr", 0.6773, 0.0644, 0.6615], ["N", 0.8085, 0.7838, 0.8107], ["Zr", 0.8323, 0.9669, 0.9307], ["Si", 0.2501, 0.017, 0.7806], ["O", 0.3528, 0.5135, 0.9181], ["Si", 0.1461, 0.4878, 0.8489], ["O", 0.0018, 0.0121, 0.8491], ["Zr", 0.4877, 0.1807, 0.8384], ["N", 0.7771, 0.52, 0.9157], ["O", 0.2031, 0.3625, 0.6324], ["Si", 0.865, 0.9561, 0.8282], ["N", 0.5464, 0.214, 0.8873], ["Si", 0.3764, 0.4446, 0.8236], ["N", 0.9147, 0.8281, 0.6856], ["N", 0.8799, 0.846, 0.7447], ["N", 0.8051, 0.2813, 0.9007], ["Si", 0.3182, 0.796, 0.8639], ["O", 0.3696, 0.7625, 0.8947], ["O", 0.1688, 0.8206, 0.6343], ["Si", 0.3391, 0.494, 0.9531], ["Si", 0.7142, 0.369, 0.8929], ["Si", 0.3748, 0.1574, 0.8972], ["N", 0.878, 0.0203, 0.793], ["Si", 0.8198, 0.5087, 0.951], ["O", 0.2848, 0.174, 0.7668], ["Si", 0.3244, 0.001, 0.9521], ["O", 0.6804, 0.3677, 0.9655], ["O", 0.1764, 0.1461, 0.684], ["N", 0.2423, 0.3931, 0.8483], ["O", 0.9513, 0.4104, 0.7188], ["N", 0.8449, 0.1614, 0.9583], ["Si", 0.002, 0.8299, 0.9517], ["Si", 0.8012, 0.6855, 0.9027], ["Si", 0.3701, 0.5639, 0.7601], ["O", 0.1891, 0.3534, 0.9646], ["O", 0.5111, 0.0107, 0.634], ["Zr", 0.3494, 0.3037, 0.6669], ["O", 0.7014, 0.2215, 0.8326], ["Zr", 0.7147, 0.5693, 0.8312], ["O", 0.9953, 0.4213, 0.8304], ["O", 0.6908, 0.9099, 0.6855], ["N", 0.8151, 0.6486, 0.6336], ["Zr", 0.5632, 0.476, 0.7248], ["O", 0.0008, 0.9895, 0.6322], ["N", 0.2963, 0.9121, 0.7619], ["O", 0.4578, 0.9578, 0.855], ["O", 0.3265, 0.2654, 0.9096], ["O", 0.2656, 0.6211, 0.7489], ["N", 0.86, 0.6738, 0.9656], ["O", 0.3425, 0.0624, 0.8105], ["O", 0.6706, 0.8447, 0.9632], ["Zr", 0.4986, 0.7559, 0.9242], ["N", 0.9902, 0.1697, 0.91], ["Zr", 0.6697, 0.0723, 0.8743], ["O", 0.4854, 0.8864, 0.7312], ["Si", 0.239, 0.2953, 0.7645], ["O", 0.9865, 0.6668, 0.7275], ["N", 0.1642, 0.8558, 0.9638], ["Si", 0.9161, 0.884, 0.7801], ["O", 0.1679, 0.7994, 0.867], ["O", 0.8452, 0.7199, 0.868], ["N", 0.6612, 0.965, 0.9097], ["O", 0.4799, 0.3669, 0.8277], ["O", 0.6343, 0.6613, 0.7032], ["Si", 0.978, 0.5507, 0.7017], ["Si", 0.4783, 0.9746, 0.7612], ["O", 0.7244, 0.9498, 0.8435], ["Zr", 0.1071, 0.9611, 0.665], ["N", 0.3038, 0.6582, 0.6344], ["Si", 0.8416, 0.3494, 0.8114], ["N", 0.3593, 0.6582, 0.9625], ["O", 0.1106, 0.4686, 0.8835], ["O", 0.564, 0.145, 0.7581], ["N", 0.3094, 0.438, 0.7895], ["N", 0.1436, 0.6603, 0.6851], ["O", 0.2681, 0.6598, 0.8411], ["N", 0.5517, 0.6861, 0.7619], ["N", 0.856, 0.28, 0.7799], ["O", 0.6766, 0.7226, 0.9127], ["Si", 0.3352, 0.5254, 0.6465], ["O", 0.5216, 0.6119, 0.8279], ["Zr", 0.2519, 0.7791, 0.7258], ["Zr", 0.0749, 0.9099, 0.8743], ["O", 0.8361, 0.1713, 0.6331], ["O", 0.6968, 0.3536, 0.633], ["O", 0.6992, 0.4335, 0.7422]]}, "structure_after_r2scan": {"lattice_angstrom": [[9.228, 5.328, 0.0], [-9.228, 5.328, 0.0], [0.0, 0.0, 45.929]], "sites_fractional": [["Si", 0.9989, 0.5018, 0.5954], ["Si", 0.1661, 0.8327, 0.5966], ["Si", 0.9991, 0.9985, 0.5968], ["Si", 0.1714, 0.3365, 0.5962], ["Si", 0.3305, 0.6686, 0.5957], ["Si", 0.3324, 0.1667, 0.5981], ["Si", 0.5024, 0.508, 0.5983], ["Si", 0.6685, 0.8371, 0.5959], ["Si", 0.5017, 0.0017, 0.5978], ["Si", 0.6692, 0.3343, 0.5963], ["Si", 0.8298, 0.6648, 0.5961], ["Si", 0.8356, 0.1679, 0.5971], ["C", 0.1661, 0.6688, 0.5821], ["C", 0.3335, 0.0005, 0.5843], ["C", 0.1667, 0.1671, 0.5836], ["C", 0.3351, 0.5036, 0.5823], ["C", 0.4995, 0.8348, 0.5834], ["C", 0.5004, 0.3359, 0.585], ["C", 0.6671, 0.67, 0.5826], ["C", 0.8353, 0.0024, 0.5827], ["C", 0.6674, 0.1672, 0.5833], ["C", 0.8325, 0.4999, 0.5816], ["C", 0.0001, 0.8323, 0.5833], ["C", 0.0024, 0.335, 0.5837], ["Si", 0.1665, 0.6672, 0.5414], ["Si", 0.3333, 0.0001, 0.5425], ["Si", 0.1666, 0.1667, 0.5423], ["Si", 0.3341, 0.5008, 0.5418], ["Si", 0.4998, 0.8334, 0.5421], ["Si", 0.4999, 0.334, 0.5428], ["Si", 0.6664, 0.6669, 0.5419], ["Si", 0.8339, 0.0005, 0.5419], ["Si", 0.6666, 0.1665, 0.5422], ["Si", 0.833, 0.4999, 0.5414], ["Si", 1.0, 0.8328, 0.5421], ["Si", 0.0003, 0.3333, 0.5421], ["C", 0.1667, 0.5, 0.5283], ["C", 0.3333, 0.8333, 0.5283], ["C", 0.1667, 1.0, 0.5283], ["C", 0.3333, 0.3333, 0.5283], ["C", 0.5, 0.6667, 0.5283], ["C", 0.5, 0.1667, 0.5283], ["C", 0.6667, 0.5, 0.5283], ["C", 0.8333, 0.8333, 0.5283], ["C", 0.6667, 1.0, 0.5283], ["C", 0.8333, 0.3333, 0.5283], ["C", 0.0, 0.6667, 0.5283], ["C", 0.0, 0.1667, 0.5283], ["Si", 0.1667, 0.5, 0.487], ["Si", 0.3333, 0.8333, 0.487], ["Si", 0.1667, 1.0, 0.487], ["Si", 0.3333, 0.3333, 0.487], ["Si", 0.5, 0.6667, 0.487], ["Si", 0.5, 0.1667, 0.487], ["Si", 0.6667, 0.5, 0.487], ["Si", 0.8333, 0.8333, 0.487], ["Si", 0.6667, 1.0, 0.487], ["Si", 0.8333, 0.3333, 0.487], ["Si", 0.0, 0.6667, 0.487], ["Si", 0.0, 0.1667, 0.487], ["C", 0.1667, 0.6667, 0.4733], ["C", 0.3333, 0.0, 0.4733], ["C", 0.1667, 0.1667, 0.4733], ["C", 0.3333, 0.5, 0.4733], ["C", 0.5, 0.8333, 0.4733], ["C", 0.5, 0.3333, 0.4733], ["C", 0.6667, 0.6667, 0.4733], ["C", 0.8333, 0.0, 0.4733], ["C", 0.6667, 0.1667, 0.4733], ["C", 0.8333, 0.5, 0.4733], ["C", 0.0, 0.8333, 0.4733], ["C", 0.0, 0.3333, 0.4733], ["Si", 0.1667, 0.6667, 0.4322], ["Si", 0.3333, 0.0, 0.4322], ["Si", 0.1667, 0.1667, 0.4322], ["Si", 0.3333, 0.5, 0.4322], ["Si", 0.5, 0.8333, 0.4322], ["Si", 0.5, 0.3333, 0.4322], ["Si", 0.6667, 0.6667, 0.4322], ["Si", 0.8333, 0.0, 0.4322], ["Si", 0.6667, 0.1667, 0.4322], ["Si", 0.8333, 0.5, 0.4322], ["Si", 0.0, 0.8333, 0.4322], ["Si", 0.0, 0.3333, 0.4322], ["C", 1.0, 0.5, 0.4186], ["C", 0.1667, 0.8333, 0.4186], ["C", 0.0, 0.0, 0.4186], ["C", 0.1667, 0.3333, 0.4186], ["C", 0.3333, 0.6667, 0.4186], ["C", 0.3333, 0.1667, 0.4186], ["C", 0.5, 0.5, 0.4186], ["C", 0.6667, 0.8333, 0.4186], ["C", 0.5, 1.0, 0.4186], ["C", 0.6667, 0.3333, 0.4186], ["C", 0.8333, 0.6667, 0.4186], ["C", 0.8333, 0.1667, 0.4186], ["Si", 1.0, 0.5, 0.3774], ["Si", 0.1667, 0.8333, 0.3774], ["Si", 0.0, 0.0, 0.3774], ["Si", 0.1667, 0.3333, 0.3774], ["Si", 0.3333, 0.6667, 0.3774], ["Si", 0.3333, 0.1667, 0.3774], ["Si", 0.5, 0.5, 0.3774], ["Si", 0.6667, 0.8333, 0.3774], ["Si", 0.5, 1.0, 0.3774], ["Si", 0.6667, 0.3333, 0.3774], ["Si", 0.8333, 0.6667, 0.3774], ["Si", 0.8333, 0.1667, 0.3774], ["C", 0.1667, 0.6667, 0.3637], ["C", 0.3333, 0.0, 0.3637], ["C", 0.1667, 0.1667, 0.3637], ["C", 0.3333, 0.5, 0.3637], ["C", 0.5, 0.8333, 0.3637], ["C", 0.5, 0.3333, 0.3637], ["C", 0.6667, 0.6667, 0.3637], ["C", 0.8333, 0.0, 0.3637], ["C", 0.6667, 0.1667, 0.3637], ["C", 0.8333, 0.5, 0.3637], ["C", 0.0, 0.8333, 0.3637], ["C", 0.0, 0.3333, 0.3637], ["H", 0.1667, 0.6667, 0.3404], ["H", 0.3333, 0.0, 0.3404], ["H", 0.1667, 0.1667, 0.3404], ["H", 0.3333, 0.5, 0.3404], ["H", 0.5, 0.8333, 0.3404], ["H", 0.5, 0.3333, 0.3404], ["H", 0.6667, 0.6667, 0.3404], ["H", 0.8333, 0.0, 0.3404], ["H", 0.6667, 0.1667, 0.3404], ["H", 0.8333, 0.5, 0.3404], ["H", 0.0, 0.8333, 0.3404], ["H", 0.0, 0.3333, 0.3404], ["Si", 0.9945, 0.4968, 0.9986], ["Si", 0.1658, 0.8323, 0.0015], ["Si", 0.9971, 0.9956, 0.0016], ["Si", 0.1666, 0.3336, 0.0003], ["Si", 0.338, 0.6668, 0.9986], ["Si", 0.3342, 0.1646, 0.0011], ["Si", 0.4976, 0.4959, 0.0013], ["Si", 0.6658, 0.8332, 0.9986], ["Si", 0.4961, 0.9972, 0.9998], ["Si", 0.6661, 0.3346, 0.0007], ["Si", 0.8345, 0.666, 0.0024], ["Si", 0.8343, 0.1642, 0.9955], ["C", 0.1657, 0.6634, 0.0118], ["C", 0.3326, 0.998, 0.015], ["C", 0.1655, 0.1652, 0.0128], ["C", 0.3323, 0.4988, 0.0148], ["C", 0.5008, 0.8342, 0.0131], ["C", 0.4992, 0.331, 0.0143], ["C", 0.6653, 0.6659, 0.0131], ["C", 0.8322, 0.9996, 0.0128], ["C", 0.6666, 0.1652, 0.0113], ["C", 0.8327, 0.4984, 0.0151], ["C", 0.0002, 0.8327, 0.0155], ["C", 0.9978, 0.3317, 0.0118], ["Si", 0.1664, 0.6654, 0.0541], ["Si", 0.3333, 0.9995, 0.0554], ["Si", 0.1664, 0.1665, 0.0547], ["Si", 0.3329, 0.5001, 0.0551], ["Si", 0.5002, 0.8334, 0.0544], ["Si", 0.4998, 0.3328, 0.0552], ["Si", 0.6661, 0.6667, 0.0547], ["Si", 0.8326, 0.0003, 0.0543], ["Si", 0.667, 0.1661, 0.0538], ["Si", 0.8335, 0.4995, 0.0554], ["Si", 0.0001, 0.8332, 0.0558], ["Si", 0.9991, 0.333, 0.0539], ["C", 0.1667, 0.5, 0.0684], ["C", 0.3333, 0.8333, 0.0684], ["C", 0.1667, 1.0, 0.0684], ["C", 0.3333, 0.3333, 0.0684], ["C", 0.5, 0.6667, 0.0684], ["C", 0.5, 0.1667, 0.0684], ["C", 0.6667, 0.5, 0.0684], ["C", 0.8333, 0.8333, 0.0684], ["C", 0.6667, 1.0, 0.0684], ["C", 0.8333, 0.3333, 0.0684], ["C", 0.0, 0.6667, 0.0684], ["C", 0.0, 0.1667, 0.0684], ["Si", 0.1667, 0.5, 0.1096], ["Si", 0.3333, 0.8333, 0.1096], ["Si", 0.1667, 1.0, 0.1096], ["Si", 0.3333, 0.3333, 0.1096], ["Si", 0.5, 0.6667, 0.1096], ["Si", 0.5, 0.1667, 0.1096], ["Si", 0.6667, 0.5, 0.1096], ["Si", 0.8333, 0.8333, 0.1096], ["Si", 0.6667, 1.0, 0.1096], ["Si", 0.8333, 0.3333, 0.1096], ["Si", 0.0, 0.6667, 0.1096], ["Si", 0.0, 0.1667, 0.1096], ["C", 0.1667, 0.6667, 0.1234], ["C", 0.3333, 0.0, 0.1234], ["C", 0.1667, 0.1667, 0.1234], ["C", 0.3333, 0.5, 0.1234], ["C", 0.5, 0.8333, 0.1234], ["C", 0.5, 0.3333, 0.1234], ["C", 0.6667, 0.6667, 0.1234], ["C", 0.8333, 0.0, 0.1234], ["C", 0.6667, 0.1667, 0.1234], ["C", 0.8333, 0.5, 0.1234], ["C", 0.0, 0.8333, 0.1234], ["C", 0.0, 0.3333, 0.1234], ["Si", 0.1667, 0.6667, 0.1645], ["Si", 0.3333, 0.0, 0.1645], ["Si", 0.1667, 0.1667, 0.1645], ["Si", 0.3333, 0.5, 0.1645], ["Si", 0.5, 0.8333, 0.1645], ["Si", 0.5, 0.3333, 0.1645], ["Si", 0.6667, 0.6667, 0.1645], ["Si", 0.8333, 0.0, 0.1645], ["Si", 0.6667, 0.1667, 0.1645], ["Si", 0.8333, 0.5, 0.1645], ["Si", 0.0, 0.8333, 0.1645], ["Si", 0.0, 0.3333, 0.1645], ["C", 1.0, 0.5, 0.1781], ["C", 0.1667, 0.8333, 0.1781], ["C", 0.0, 0.0, 0.1781], ["C", 0.1667, 0.3333, 0.1781], ["C", 0.3333, 0.6667, 0.1781], ["C", 0.3333, 0.1667, 0.1781], ["C", 0.5, 0.5, 0.1781], ["C", 0.6667, 0.8333, 0.1781], ["C", 0.5, 1.0, 0.1781], ["C", 0.6667, 0.3333, 0.1781], ["C", 0.8333, 0.6667, 0.1781], ["C", 0.8333, 0.1667, 0.1781], ["Si", 1.0, 0.5, 0.2193], ["Si", 0.1667, 0.8333, 0.2193], ["Si", 0.0, 0.0, 0.2193], ["Si", 0.1667, 0.3333, 0.2193], ["Si", 0.3333, 0.6667, 0.2193], ["Si", 0.3333, 0.1667, 0.2193], ["Si", 0.5, 0.5, 0.2193], ["Si", 0.6667, 0.8333, 0.2193], ["Si", 0.5, 1.0, 0.2193], ["Si", 0.6667, 0.3333, 0.2193], ["Si", 0.8333, 0.6667, 0.2193], ["Si", 0.8333, 0.1667, 0.2193], ["C", 0.1667, 0.6667, 0.233], ["C", 0.3333, 0.0, 0.233], ["C", 0.1667, 0.1667, 0.233], ["C", 0.3333, 0.5, 0.233], ["C", 0.5, 0.8333, 0.233], ["C", 0.5, 0.3333, 0.233], ["C", 0.6667, 0.6667, 0.233], ["C", 0.8333, 0.0, 0.233], ["C", 0.6667, 0.1667, 0.233], ["C", 0.8333, 0.5, 0.233], ["C", 0.0, 0.8333, 0.233], ["C", 0.0, 0.3333, 0.233], ["H", 0.1667, 0.6667, 0.2563], ["H", 0.3333, 0.0, 0.2563], ["H", 0.1667, 0.1667, 0.2563], ["H", 0.3333, 0.5, 0.2563], ["H", 0.5, 0.8333, 0.2563], ["H", 0.5, 0.3333, 0.2563], ["H", 0.6667, 0.6667, 0.2563], ["H", 0.8333, 0.0, 0.2563], ["H", 0.6667, 0.1667, 0.2563], ["H", 0.8333, 0.5, 0.2563], ["H", 0.0, 0.8333, 0.2563], ["H", 0.0, 0.3333, 0.2563], ["Zr", 0.705, 0.7183, 0.6608], ["Si", 0.9729, 0.7982, 0.7185], ["Si", 0.8908, 0.2293, 0.9254], ["O", 0.3411, 0.1482, 0.9656], ["O", 0.9854, 0.9631, 0.9655], ["Si", 0.152, 0.6568, 0.6481], ["Zr", 0.1949, 0.3315, 0.8931], ["O", 0.314, 0.0052, 0.917], ["Si", 0.9009, 0.1403, 0.7694], ["N", 0.9638, 0.8348, 0.9158], ["O", 0.3172, 0.4718, 0.6795], ["O", 0.1491, 0.895, 0.7111], ["O", 0.7998, 0.463, 0.8059], ["O", 0.2893, 0.0782, 0.8652], ["Zr", 0.6046, 0.7774, 0.8006], ["O", 0.9598, 0.4863, 0.9624], ["O", 0.7936, 0.0546, 0.7413], ["N", 0.4927, 0.5297, 0.6358], ["O", 0.6794, 0.1547, 0.6942], ["O", 0.3399, 0.3994, 0.738], ["O", 0.4623, 0.984, 0.9639], ["Zr", 0.7465, 0.2511, 0.7337], ["O", 0.4882, 0.3184, 0.6929], ["O", 0.0694, 0.204, 0.7588], ["O", 0.676, 0.8478, 0.6316], ["O", 0.8322, 0.4977, 0.6801], ["O", 0.3225, 0.1586, 0.6337], ["O", 0.4761, 0.4803, 0.9658], ["O", 0.7361, 0.4399, 0.8616], ["O", 0.5268, 0.9009, 0.7891], ["O", 0.0803, 0.9145, 0.7876], ["Si", 0.831, 0.5007, 0.6449], ["Zr", 0.6849, 0.8385, 0.726], ["N", 0.9944, 0.5223, 0.6327], ["Zr", 0.6759, 0.0468, 0.66], ["N", 0.811, 0.768, 0.8109], ["Zr", 0.8325, 0.9577, 0.9305], ["Si", 0.2501, 0.0013, 0.779], ["O", 0.3516, 0.5048, 0.918], ["Si", 0.1496, 0.4763, 0.8475], ["O", 0.0103, 0.0002, 0.8474], ["Zr", 0.4881, 0.1616, 0.8368], ["N", 0.7809, 0.5135, 0.9152], ["O", 0.2029, 0.3578, 0.632], ["Si", 0.8665, 0.9407, 0.8282], ["N", 0.5522, 0.2072, 0.8857], ["Si", 0.3799, 0.4286, 0.8234], ["N", 0.903, 0.8097, 0.6859], ["N", 0.8733, 0.8252, 0.7449], ["N", 0.8083, 0.2727, 0.9004], ["Si", 0.3206, 0.784, 0.8629], ["O", 0.3708, 0.7493, 0.8936], ["O", 0.1661, 0.8153, 0.6343], ["Si", 0.3372, 0.4899, 0.953], ["Si", 0.7198, 0.3615, 0.8924], ["Si", 0.3807, 0.1493, 0.8955], ["N", 0.8702, 0.9989, 0.7926], ["Si", 0.82, 0.5042, 0.9509], ["O", 0.2884, 0.1578, 0.7646], ["Si", 0.3255, 0.9994, 0.9519], ["O", 0.6793, 0.3649, 0.9654], ["O", 0.1617, 0.1299, 0.6842], ["N", 0.2461, 0.3823, 0.848], ["O", 0.9476, 0.3922, 0.7166], ["N", 0.8468, 0.1555, 0.9585], ["Si", 0.0034, 0.8258, 0.9515], ["Si", 0.8044, 0.679, 0.9024], ["Si", 0.3677, 0.5448, 0.7599], ["O", 0.187, 0.3503, 0.9644], ["O", 0.511, 0.0036, 0.6334], ["Zr", 0.3291, 0.2896, 0.667], ["O", 0.7051, 0.208, 0.8314], ["Zr", 0.7194, 0.5539, 0.8306], ["O", 0.0004, 0.408, 0.8285], ["O", 0.6782, 0.8868, 0.6849], ["N", 0.8115, 0.642, 0.6332], ["Zr", 0.5586, 0.4537, 0.724], ["O", 0.9997, 0.9829, 0.632], ["N", 0.2933, 0.8938, 0.7603], ["O", 0.4612, 0.9453, 0.8541], ["O", 0.3282, 0.2563, 0.9064], ["O", 0.2604, 0.5991, 0.7488], ["N", 0.8611, 0.6701, 0.9651], ["O", 0.344, 0.0466, 0.8087], ["O", 0.6708, 0.8406, 0.9629], ["Zr", 0.5001, 0.7496, 0.9239], ["N", 0.9886, 0.1596, 0.9101], ["Zr", 0.6742, 0.0637, 0.874], ["O", 0.4807, 0.8638, 0.7306], ["Si", 0.239, 0.2768, 0.7639], ["O", 0.9795, 0.6474, 0.7273], ["N", 0.1662, 0.8541, 0.9635], ["Si", 0.9148, 0.8667, 0.78], ["O", 0.1696, 0.7869, 0.8659], ["O", 0.8485, 0.7123, 0.8678], ["N", 0.6602, 0.955, 0.9094], ["O", 0.4835, 0.3513, 0.8275], ["O", 0.6262, 0.6395, 0.7028], ["Si", 0.9719, 0.535, 0.701], ["Si", 0.475, 0.9535, 0.7604], ["O", 0.7324, 0.9413, 0.8448], ["Zr", 0.0933, 0.9426, 0.6656], ["N", 0.3003, 0.6525, 0.6339], ["Si", 0.8443, 0.3349, 0.8102], ["N", 0.3588, 0.6546, 0.962], ["O", 0.111, 0.4586, 0.882], ["O", 0.5621, 0.1236, 0.7568], ["N", 0.3122, 0.4178, 0.789], ["N", 0.1376, 0.6481, 0.6846], ["O", 0.2718, 0.6489, 0.8398], ["N", 0.5489, 0.668, 0.7618], ["N", 0.8576, 0.2641, 0.7787], ["O", 0.6791, 0.7154, 0.9122], ["Si", 0.3334, 0.5215, 0.6462], ["O", 0.5235, 0.5965, 0.8269], ["Zr", 0.2484, 0.7565, 0.7256], ["Zr", 0.0799, 0.9001, 0.874], ["O", 0.8347, 0.1644, 0.6326], ["O", 0.6964, 0.349, 0.632], ["O", 0.6956, 0.4086, 0.7399]]}, "definitions": "The barrier for holes is the channel's valence edge less the insulator's, and that for electrons is the insulator's conduction edge less the channel's. By our own rule, the glass's valence edge passes over one filled level for every 20 anions, which in oxides usually puts it 0.2 to 0.7 eV under the highest, and with nitrogen can put it further. Its conduction edge passes over up to as many empty levels that are spread over fewer than ten atoms.", "notes_on_the_results": {"known_limit": "Against 12 measured cases on GaN and SiC, ten of this method's conduction edges were within about 0.8 eV, as often high as low. MgO's was about 3 eV too low, and that of an oxide of Al and Ti 1.5 eV too high. So a change in the barrier for electrons between insulators was no better than predicting none. "}, "run_times": ["r²SCAN and HSE06 on the channel's crystal (8 atoms): 8 s on 16 vCPUs (Intel Xeon).", "melt, quench and vibrations of the glass with PET-MAD, 6 runs (115 atoms): 2,678 to 3,221 s each on 4 vCPUs (AMD EPYC).", "r²SCAN relaxation of the glass in the DFT code, 6 runs (115 atoms): 115 to 345 s each on 16 vCPUs (AMD EPYC).", "levels of the glass in the DFT code, once with HSE06 and twice with dielectric-dependent PBE0, 6 runs (115 atoms): 220 to 554 s each on 16 vCPUs (AMD EPYC, Intel Xeon).", "melt and quench of the insulator on the channel with PET-MAD, 10 runs (288 atoms): 676 to 1,697 s each on 16 vCPUs (AMD EPYC, Intel Xeon).", "r²SCAN relaxation of the stack in the DFT code, 10 runs (384 atoms): 185 to 578 s each on 16 vCPUs (AMD EPYC, Intel Xeon)."]}